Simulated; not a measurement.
{"formula": "CaZrO3", "space_group": "R-3", "property": "band gap", "method": {"name": "HSE06, without phonons or spin–orbit coupling, but for the values that name the coupling", "program": "dft"}, "notes": ["HSE06's band edges were sought on its k-mesh, at points where the ground state's bands lie at or near their edges, and where its own levels pointed to a narrower gap. So a place that symmetry doesn't fix is usually taken from those bands, and is only rough.", "Coordinates of k are in the reciprocal axes of the conventional cell."], "structure": {"cell": {"a": 5.58, "c": 15.2}, "sites": [["Ca", "6c", 0, 0, 0.1387], ["Zr", "6c", 0, 0, 0.3514], ["O", "18f", 0.0214, 0.3903, 0.923]], "relaxed_in": "r²SCAN", "starting_structure": "a calculated one from the Open Quantum Materials Database"}, "values": {"band_gap_eV": 6.53, "gap_type": "indirect", "valence_top_at": "near k = (0.01, 0.39, 0.62)", "conduction_bottom_at": "near k = (0.17, 0.39, 0.11)", "least_direct_gap_eV": 6.56, "least_direct_gap_at": "near k = (0.17, 0.39, 0.11)", "band_gap_with_spin_orbit_eV": 6.53}, "ground_state": {"method": "r²SCAN", "program": "dft", "energy_above_hull_meV_per_atom": 17, "band_gap_eV": 5.39, "magnetic_order": "none"}, "notes_on_the_results": {"notes": ["At their nearest, the two edges' k-points lie 0.29 Å⁻¹ apart.", "Spin–orbit coupling doesn't change the gap in r²SCAN on this structure, and so is taken not to change HSE06's.", "The remaining notes are on the crystal's structure and ground state.", "The crystal lies 17 meV per atom above another structure of this formula, a measured one (COD 1532747) in space group Pnma."], "on_the_method": {"known_error": "In our tests on 19 crystals other than halides to which it gave over 6 eV, HSE06 missed the measured gap, mostly an edge of absorption, by 0.65 eV on average, and was usually too narrow."}}, "run_times": {"this_property": ["HSE06 single point with band energies (10 atoms, 50 k-points, bands at 5 k-points): 10 s on 16 vCPUs (AMD EPYC).", "r²SCAN+SOC single point with band energies (10 atoms, 4×4×4 k-mesh, with a search for the band edges over many further k-points): 5 s on 16 vCPUs (AMD EPYC).", "Together these used 4.0 vCPU-minutes.", "Of these, the runs added for a study of the band edges with spin–orbit coupling (methods run: r²SCAN+SOC) used 80 vCPU-seconds.", "A calculation may also rest on runs that weren't added for it."]}}